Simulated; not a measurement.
{"formula": "MoFe2ZnN", "space_group": "P4/mmm", "property": "Bader charges", "method": {"name": "r²SCAN, with Bader's analysis of the density", "program": "our DFT code", "known_error": "In our tests on over 100 crystals, our DFT code's and VASP's mean charges of an element differed by 0.01 e in the median, and by about 0.3 e at most, in perchlorates, where our DFT code's match a calculation with all the electrons."}, "notes": ["A Bader charge is not an oxidation state: in a salt it's usually smaller, and in an alloy it also counts how the atoms share the space.", "Our own script averages the atoms' charges, and gives any maximum of the density on a bond between two like atoms of a non-metal or metalloid to those atoms.", "Electrons between the atoms, as in an electride, count as an atom's unless the density has a maximum there.", "The remaining notes are on the crystal's structure and ground state.", "r²SCAN can give a metal moments that are too large, or that the real one lacks, and can choose the wrong order.", "r²SCAN puts the magnetic metals Cr, Fe and Co too low in energy beside many of their compounds, so this crystal's energy above the hull may be too high."], "caution": "The crystal's structure or ground state is in some doubt; see the notes after the results.", "values": {"mean_charges_e": {"Mo": 0.72, "Fe": 0.51, "Zn": -0.15, "N": -1.58}, "mean_basin_volumes_Å3": {"Mo": 14.7, "Fe": 11.3, "Zn": 13.9, "N": 8.4}}, "structure": {"cell": {"a": 3.827, "c": 4.068}, "sites": [["Mo", "1a", 0, 0, 0], ["Fe", "2e", 0, 0.5, 0.5], ["Zn", "1c", 0.5, 0.5, 0], ["N", "1b", 0, 0, 0.5]], "relaxed_in": "r²SCAN", "starting_structure": "a calculated one from the Alexandria database"}, "ground_state": {"method": "r²SCAN", "program": "our DFT code", "energy_above_hull_meV_per_atom": 137, "magnetic_order": "antiferromagnetic"}, "notes_on_the_results": {"notes": ["The remaining notes are on the crystal's structure and ground state.", "In its magnetic order, a distortion shifts atoms by up to 0.02 Å, which is averaged out in the structure that is given."]}, "run_times": {"this_property": ["Our DFT code, r²SCAN single point with Bader charges (20 atoms, 384 k-points, spin-polarised): 41 s on 16 vCPUs (AMD EPYC)."]}}